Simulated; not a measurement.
{"formula": "Sc4CoIr2", "space_group": "R-3m", "property": "a calculation that gave no result", "of": {"calculation": "the spins' linear response", "settings": {"transition": "Néel", "functional": "r2SCAN"}}, "method": {"name": "the spins' linear response, for the crystal as relaxed in r²SCAN", "program": "dft"}, "notes": ["The remaining notes are on the crystal's structure and ground state.", "r²SCAN puts the magnetic metals Cr, Fe and Co too low in energy beside many of their compounds, so one that has been made can seem unstable, most of all where that element is among its competing phases.", "r²SCAN can give a metal moments that are too large, or that the real one lacks, and can choose the wrong order."], "caution": "The crystal's structure or ground state is in some doubt; see the notes after the results.", "structure": {"cell": {"a": 4.502, "c": 21.918}, "sites": [["Sc", "6c", 0, 0, 0.126], ["Sc", "6c", 0, 0, 0.3768], ["Co", "3a", 0, 0, 0], ["Ir", "6c", 0, 0, 0.252]], "relaxed_in": "r²SCAN", "starting_structure": "a calculated one from the Alexandria database"}, "ground_state": {"method": "r²SCAN", "program": "dft", "energy_above_hull_meV_per_atom": 50, "magnetic_order": "antiferromagnetic"}, "notes_on_the_results": {"notes": ["The calculation in r²SCAN gave no ordering temperature. The response couldn't be completed, as happens where a moment dies on the finer mesh or the state is unstable, so there are no values.", "The remaining notes are on the crystal's structure and ground state.", "In its magnetic order, a distortion strains the crystal by up to 0.5%, which is averaged out in the structure that is given.", "Spin–orbit coupling takes the ground state's density of states at the Fermi level from 0.56 to 0.67 per eV per atom."]}, "run_times": {"this_calculation": ["r²SCAN single point (14 atoms, 54 k-points, spin-polarised, light settings): 35 s on 4 vCPUs (Intel Xeon).", "r²SCAN single point with exchange couplings, stopped by an error (14 atoms, 378 k-points, spin-polarised): 1.9 min on 32 vCPUs (Intel Xeon).", "Together these used 62 vCPU-minutes."]}}